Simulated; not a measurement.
{"formula": "K4AgCu3F12", "space_group": "Im-3m", "property": "relaxed structure and formation energy", "method": {"name": "r²SCAN", "program": "dft", "known_error": "On oxides and halides in our tests, it missed measured formation enthalpies by 0.07 eV per atom and volumes by 1% on average. Its competing phases and elements may have used any of our builds. Put on one zero, their energies agreed within 0.13 meV per atom in nine of ten, but about one magnetic run in fifty ended in another state."}, "notes": ["A learned potential took the relaxation's first steps, and DFT finished it. No distortion of lower symmetry was looked for, except any that an order of spins or orbitals brings, so the crystal may be unstable against one.", "The hull is built from a list of measured and predicted phases of these elements, in the same method. Most of those were relaxed by a learned potential and then loosely by DFT, which in a few left the potential's cell as it was.", "In our tests the cohesive energies of 22 transition metals missed by 0.4 eV per atom on average, and a compound carries its elements' errors in proportion.", "A label such as F1 counts that element's sites, in the structure's order.", "The formation energy is relative to bcc K, fcc Ag, fcc Cu and F₂ molecules.", "Our list of phases has no other structure of this formula, so none was compared.", "r²SCAN can choose the wrong magnetic order, or give one to a crystal that really has none."], "caution": "Some of these results are doubtful; see the notes after them.", "structure": {"cell": {"a": 8.222}, "sites": [["K", "8c", 0.25, 0.25, 0.25], ["Ag", "2a", 0, 0, 0], ["Cu", "6b", 0, 0.5, 0.5], ["F", "12d", 0.25, 0, 0.5], ["F", "12e", 0.2733, 0, 0]], "relaxed_in": "r²SCAN", "before_relaxation": {"source": "a calculated one from the Alexandria database", "space_group": "Im-3m", "cell": {"a": 8.312}, "sites": [["K", "8c", 0.25, 0.25, 0.25], ["Ag", "2a", 0, 0, 0], ["Cu", "6b", 0, 0.5, 0.5], ["F", "12d", 0.25, 0, 0.5], ["F", "12e", 0.2694, 0, 0]]}}, "values": {"formation_energy_eV_per_atom": -2.312, "energy_above_hull_meV_per_atom": 4, "cohesive_energy_eV_per_atom": 3.74, "band_gap_eV": 0.27, "density_g_per_cm3": 4.08, "volume_Å3_per_atom": 13.9, "magnetic_order": "antiferromagnetic", "kind_of_order_is_decided_in_this_method": true, "net_moment_μB_per_formula_unit": 0.0, "dimensions_of_bonding": 3, "is_polar": false, "nearest_neighbours_Å": {"Cu–F": 1.86, "Ag–F": 2.25, "K–F": 2.91}, "neighbours": {"K": "12 F at 2.91 Å [KF₁₂ cuboctahedron]", "Ag": "6 F at 2.25 Å [AgF₆ octahedron]", "Cu": "6 F (2 at 1.86 and 4 at 2.06 Å) [CuF₆ octahedron, uneven bonds]", "F1": "2 Cu at 2.06 Å (180° apart) and 4 K at 2.91 Å", "F2": "1 Cu at 1.86 Å, 1 Ag at 2.25 Å (Cu–F–Ag 180°) and 4 K at 2.91 Å"}, "shortest_distances_of_other_pairs_Å": {"K–Ag": 3.56, "K–Cu": 3.56}, "lowest_mixture_of_other_formulas": [{"formula": "KCuF3", "space_group": "I4/mcm", "share_of_atoms": 0.5, "formation_energy_eV_per_atom": -2.39, "structure_is_from": "the Materials Project"}, {"formula": "K2AgCuF6", "space_group": "P2_1/c", "share_of_atoms": 0.5, "formation_energy_eV_per_atom": -2.243, "structure_is_from": "OQMD"}], "energy_above_that_mixture_meV_per_atom": 4}, "notes_on_the_results": {"notes": ["Through its 6 F, Ag shares corners with 6 Cu. Through its 6 F, Cu shares corners with 2 Ag and 4 Cu (Cu–F–Cu 180°). That count leaves out K.", "In its magnetic order, a distortion strains the crystal by up to 1.4% and shifts atoms by up to 0.10 Å, which is averaged out in the structure that is given. Before that averaging, 1/3 of Cu has 6 F (2 at 1.89 and 4 at 1.97 Å) and 2/3 has 6 F (2 at 1.85, 2 at 2.03 and 2 at 2.17 Å).", "Whether the band gap is direct is left open, since the calculated cell, of 40 atoms, is nearly 8 copies of a smaller one, whose bands it folds together.", "Without a U, the gap in r²SCAN of a compound with moments on an open d shell can be several times too narrow."]}, "run_times": {"relaxation_and_ground_state": ["The learned potential PET-MAD, first guess at the structure, which DFT may not use (20 atoms): 13 s on 4 vCPUs (AMD EPYC).", "r²SCAN single point, 7 runs (20 atoms): from 12 s (5×5×5 k-mesh, light settings) to 33 s (5×5×5 k-mesh, spin-polarised, light settings) on 4 vCPUs (Intel Xeon), summing to 3.0 min.", "r²SCAN single point, 7 runs (spin-polarised): from 8 s (40 atoms, 54 k-points, light settings) to 65 s (40 atoms, 256 k-points) on 16 vCPUs, summing to 2.8 min.", "r²SCAN relaxation, 2 runs (spin-polarised): 9 s (20 atoms, 6×6×6 k-mesh, 5 steps) and 97 s (40 atoms, 5×5×5 k-mesh, 8 steps) on 16 vCPUs.", "r²SCAN single point with band energies, 2 runs (40 atoms, 256 k-points, spin-polarised): 1.9 min (bands at 26 k-points) and 4.3 min (bands at 46 k-points) on 16 vCPUs (Intel Xeon).", "Together these used 3.1 vCPU-hours."]}}